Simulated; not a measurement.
{"formula": "La3Ni3Sb4", "space_group": "I-43d", "property": "optical response and colour of a metal", "method": {"name": "r²SCAN", "program": "dft", "known_error": "In our tests on 21 metals, its reflectance near 633 nm missed the measured one by 4 percentage points in the median, but by 19 to 28 in copper, TiN and AuAl₂, and in an earlier test by 38 in VN."}, "notes": ["The spectrum is that of independent particles, without local fields or spin–orbit coupling. The free electrons' damping isn't calculated, but taken as 0.1 eV. The transitions between bands are smeared by 0.1 eV, and their lifetimes, which would smooth peaks and dips, are left out.", "A reflectance is a flat surface's at normal incidence, and the colour is that of its mirror reflection in daylight. They and ε are means over polarisations. The film is free-standing and has that mean ε, and the sunlight is AM1.5G. The sphere is far smaller than the wavelength, and a value for a range is a mean over photon energy.", "r²SCAN misplaces the f levels of La, so the transitions from or to them are unreliable.", "The lowest plasmon is taken as the first energy at which ε₁ rises through zero with an ε₂ under 2, or under 5 if that zero is sharp. The strongest peak of energy loss can lie far higher. Over 8 eV ε₁ often grazes zero, so the plasmon can be many eV wide, and another zero could have counted. Its energy hasn't been tested against measurement."], "values": {"unscreened_plasma_energy_of_free_electrons_eV": 1.33, "lowest_plasmon_eV": 14.4, "interband_onset_eV": null, "reflectance_percent": {"450 nm": 46, "550 nm": 41, "633 nm": 42, "650 nm": 42}, "permittivity_at_633_nm": {"ε1": 9.9, "ε2": 14}, "interband_ε2": {"0.5 eV": 62, "0.75 eV": 21, "1 eV": 14, "1.25 eV": 11, "1.5 eV": 8.0, "2 eV": 13, "3 eV": 13, "5 eV": 11}, "colour_CIELAB": {"L*": 71, "a*": 1, "b*": -3, "C*": 4}, "sunlight_absorbed_by_an_opaque_piece_percent": 55, "daylight_through_a_10_nm_film_percent": 30, "absorption_of_a_small_sphere_in_water_um2_per_um3": {"400 to 700 nm": 11, "700 to 1350 nm": 7.0}, "mean_interband_ε2_from_800_to_2500_nm": 18}, "structure": {"cell": {"a": 9.771}, "sites": [["La", "12a", 0.375, 0, 0.25], ["Ni", "12b", 0.875, 0, 0.25], ["Sb", "16c", 0.0735, 0.0735, 0.0735]], "relaxed_in": "r²SCAN", "starting_structure": "a calculated one from the Alexandria database"}, "ground_state": {"method": "r²SCAN", "program": "dft", "energy_above_hull_meV_per_atom": 77, "magnetic_order": "none"}, "notes_on_the_results": {"notes": ["The mean ε₁ first rises through zero at 1.01 eV, but with an ε₂ of 14 that is too damped to count as a plasmon. The lowest zero that is sharp, or has little loss, is the plasmon at 14.40 eV.", "Up to 8 eV, the mean ε₂ of the transitions between bands has local peaks of 16 at 2.7 eV and 16 at 4.1 eV. It is already over 1 at 0.3 eV, the lowest energy that is looked at, so no onset is given. A clear window, in which it stays under 1 just above the plasmon, is looked for only where the plasmon lies under 5 eV.", "Between 0.5 and 5 eV, a small sphere of it in water absorbs with its most prominent peak at 1.28 eV, where its cross-section for each volume is 10 μm² per μm³ and ε is 2.5 + 9.9i. By 5 eV that cross-section has risen further, to 51. The sphere's plasmon needs ε₁ near −3.5 and a small ε₂."]}, "run_times": {"this_property": ["r²SCAN single point with independent-particle optics (20 atoms, 5×5×5 k-mesh, 380 bands, k·p interpolation between the k-points): 3.5 min on 4 vCPUs (Intel Xeon)."]}}